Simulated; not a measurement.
{"formula": "ThAs2", "space_group": "Pnma", "property": "relaxed structure and formation energy", "method": {"name": "r²SCAN", "program": "our DFT code", "known_error": "On compounds other than oxides and halides in our tests, it missed measured formation enthalpies by 0.06 eV per atom and volumes by 1.6% on average. Its competing phases and elements may have used any of our builds. Put on one zero, their energies agreed within 0.13 meV per atom in nine of ten, but about one magnetic run in fifty ended in another state."}, "notes": ["A learned potential took the relaxation's first steps, and DFT finished it. No distortion of lower symmetry was looked for, except any that an order of spins or orbitals brings, so the crystal may be unstable against one.", "The values with spin–orbit coupling rest on a further run, with no atom moved. All the others leave it out. In our tests on ThN and ThTe, the coupling raised the formation energy by 0.01 eV per atom in our DFT code, but by 0.06 and 0.03 in VASP.", "The hull is built from a list of measured and predicted phases of these elements, in the same method. Most of those were relaxed by a learned potential and then loosely by DFT, which in a few left the potential's cell as it was.", "In our tests the cohesive energies of Th to Cm missed by up to 1 eV per atom.", "The states at the Fermi level are averaged over about 0.1 eV.", "A label such as As1 counts that element's sites, in the structure's order.", "The formation energy is relative to fcc Th and black As (not its usual form).", "Thorium has no stable isotope, so this crystal is radioactive."], "structure": {"cell": {"a": 7.36, "b": 4.033, "c": 9.816}, "sites": [["Th", "4c", 0.2032, 0.25, 0.1522], ["As", "4c", 0.0975, 0.25, 0.4577], ["As", "4c", 0.1022, 0.25, 0.8387]], "relaxed_in": "r²SCAN", "before_relaxation": {"source": "a calculated one from the Open Quantum Materials Database", "space_group": "Pnma", "cell": {"a": 7.328, "b": 4.039, "c": 9.864}, "sites": [["Th", "4c", 0.2019, 0.25, 0.151], ["As", "4c", 0.101, 0.25, 0.4566], ["As", "4c", 0.105, 0.25, 0.8373]]}}, "values": {"formation_energy_eV_per_atom": -1.222, "energy_above_hull_meV_per_atom": 0, "cohesive_energy_eV_per_atom": 5.12, "band_gap_eV": 0.0, "states_at_fermi_level_per_eV_per_atom": 0.06, "unenhanced_sommerfeld_coefficient_mJ_per_K2_per_mol_of_atoms": 0.13, "density_g_per_cm3": 8.71, "volume_Å3_per_atom": 24.28, "magnetic_order": "none", "formation_energy_with_spin_orbit_eV_per_atom": -1.224, "band_gap_with_spin_orbit_eV": 0.0, "states_at_fermi_level_with_spin_orbit_per_eV_per_atom": 0.06, "dimensions_of_bonding": 3, "is_polar": false, "nearest_neighbours_Å": {"As–As": 2.61, "Th–As": 3.02}, "neighbours": {"Th": "9 As at 3.02 to 3.17 Å", "As1": "2 As at 2.61 Å (101° apart) and 4 Th (2 at 3.10 and 2 at 3.14 Å)", "As2": "5 Th (2 at 3.02, 2 at 3.08 and 1 at 3.17 Å)"}, "lowest_mixture_of_other_formulas": [{"formula": "Th3As4", "space_group": "I-43d", "share_of_atoms": 0.778, "formation_energy_eV_per_atom": -1.555, "structure_is_from": "the Materials Project"}, {"formula": "As", "share_of_atoms": 0.222}], "energy_above_that_mixture_meV_per_atom": -13}, "measured": ["Measured on ThAs2 (P4/nmm): volume 23.86 Å³/atom (diffraction)."], "notes_on_the_results": {"notes": ["Through its 9 As, Th shares faces with 4 Th, edges with 8 Th, and corners with 4 Th.", "Another structure of this formula, a measured one (COD 9008345) in space group P4/nmm, lies 15 meV per atom above the crystal.", "The relaxed crystal is itself among the listed phases, one built by analogy with a form of ThP₂.", "No lower state came from starting with parallel spins.", "It has no gap, as the valence and conduction bands overlap, by at least 0.23 eV.", "With spin–orbit coupling it has no gap, as the valence and conduction bands overlap by at least 0.24 eV. Without it there is none, as they overlap by at least 0.23 eV. The two overlaps come from different k-points, so a change in them needn't all be the coupling's."]}, "run_times": {"relaxation_and_ground_state": ["Our DFT code, r²SCAN single point, 4 runs (12 atoms): from 14 s (120 k-points, light settings) to 33 s (120 k-points, spin-polarised, light settings) on 4 vCPUs (AMD EPYC), summing to 92 s.", "Our DFT code, r²SCAN single point (12 atoms, 320 k-points): 13 s on 16 vCPUs (AMD EPYC).", "Our DFT code, r²SCAN relaxation (12 atoms, 144 k-points, 6 steps): 18 s on 16 vCPUs (AMD EPYC).", "Our DFT code, r²SCAN single point with band energies, 2 runs (12 atoms, 144 k-points): 20 s (bands at 158 k-points) and 30 s (bands at 472 k-points) on 16 vCPUs (AMD EPYC).", "Our DFT code, r²SCAN single point with band energies (12 atoms, 144 k-points, bands at 10 k-points): 21 s on 4 vCPUs (AMD EPYC).", "Our DFT code, r²SCAN single point with density of states (12 atoms, 72 k-points, 576-point k-mesh for the density of states): 16 s on 16 vCPUs (AMD EPYC).", "Our DFT code, r²SCAN+SOC single point with density of states (12 atoms, 72 k-points, 576-point k-mesh for the density of states): 55 s on 16 vCPUs (AMD EPYC).", "Our DFT code, r²SCAN+SOC single point with band energies (12 atoms, 72 k-points, bands at 14 k-points): 24 s on 16 vCPUs (AMD EPYC).", "Together these used 54 vCPU-minutes."]}}